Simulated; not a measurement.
{"title": "Dissociative adsorption, on bare TiN(100): MoF₆ dissociates at its bond to F", "sort": "dissociative adsorption", "process": "Steps of this sort occur in chemical vapour and atomic layer deposition. These molecules and this surface are one of many combinations that were calculated for comparison, and need not be a working process.", "equation": "MoF₆ → MoF₅* + F*", "notation": "A star marks what is bound to the surface.", "surface": "bare TiN(100)", "molecules": ["MoF₆, molybdenum hexafluoride"], "series": [{"series": "on several surfaces: MoF₆ dissociates at its bond to F", "what_changes": "the surface", "here": "bare TiN(100)"}, {"series": "on bare TiN(100): MF₆ dissociates at its bond to F", "what_changes": "the central atom M", "here": "Mo"}], "method": {"slab": "The slab was cut from the bulk crystal, with 4 atomic layers. The lowest 2 are held at the bulk's places. The cell has r²SCAN+rVV10's own lattice constants. For this record DFT relaxed all but the 52 held atoms of the slab's 104 (Ti₅₂N₅₂), in a periodic cell of 10.77 by 10.77 Å at 90° (1.16 nm²) that is 22.5 Å high.", "dft": "Plane-wave PAW DFT in our DFT code, with a cutoff of 570 eV (around which the plane waves fade out), a 3×3 mesh of k-points centred on Γ, Gaussian smearing of 0.2 eV and a dipole correction. Each gas is one molecule in a box, at the same cutoff. Structures were converged on r²SCAN+rVV10's own forces, to 0.03 eV/Å unless a doubt says otherwise, by our optimiser, in which a learned potential only chooses the next point. Each energy is then a single point with a search for lower electronic states, magnetic ones included. The values in rev-vdW-DF2 and RPBE are such single points on r²SCAN+rVV10's structures, and not those methods' own minima or saddles. RPBE has no dispersion term, so can put a state that dispersion binds, as it does a large adsorbed molecule, far too high.", "search": "Paths were searched with the potential PET-MAD (PET-MAD-S 1.6, learned from r²SCAN without spin), with D3(BJ) added. From 8 choices of reacting atoms it relaxed 224 poses with the bonds half made, tried to climb from 32 of them to saddles, and drove the bonds from 20 other starts, and found 31 paths, repeats included. The choices were of these sorts: with the molecule's Mo brought to an N atom bonded to five Ti, and its F to a Ti atom bonded to five N; over one Ti atom; with the molecule's Mo brought to a Ti atom bonded to five N, and its F to a Ti atom bonded to five N; with only the ligand brought to a Ti atom bonded to five N. A second learned potential made 191 further searches for saddles and relaxed 200 poses of the adsorbed gas. 8 of the lowest paths were then tried in DFT. The record gives one that runs downhill from the gas if there is one, and otherwise the lowest, preferring those without side reactions. Each saddle has a negative curvature in DFT, and was followed down on both sides. A lower path, or another reaction altogether, may exist. Any barrier between the gas and the path's start wasn't searched for in DFT.", "zero_point_terms": "They are harmonic, from the vibrations of 17 atoms at and around the reacting bonds, with all the others held. Each is for r²SCAN+rVV10's own states, and needn't suit a method whose value is between others.", "warnings": "The optimiser's points go through the program's interface for dynamics, which can warn of a trajectory's energy whenever the search jumps to an unrelated structure. A real change of electronic state at a given structure shows against its single point, and is then listed as a doubt."}, "known_errors": ["This sort of step missed our check against measurements. Against 10 barriers from the gas to the dissociation of H₂, CH₄ and NH₃ on elemental metals, derived from experiments, r²SCAN+rVV10 was off by 0.34 eV on average (55% of their mean size), and too low in 9. Of 24 differences over 0.3 eV between those cases, r²SCAN+rVV10 had the right sign in 24, and was off by 0.26 eV (35%) on average. Most of the references are for a rigid face, where ours relaxes. That of H₂ on Ru is on the way in from the gas, where ours is a later saddle. No precursor was checked.", "In 97 random steps of this kind, searched with one potential, a second search with twice the tries found a path more than 0.1 eV lower, or one with no barrier, in 16, where barriers averaged 0.9 eV. Three slower ones hadn't ended, and neither search can find a mechanism that wasn't among its routes.", "On our structures, mostly of non-metals, VASP's single points repeated 133 of r²SCAN+rVV10's barriers to 0.008 eV on average (1% of their mean size), and 159 reaction energies to 0.012 eV (1%). A finer k-mesh moved such values by under 0.01 eV on average (under 1%), and by 0.17 eV at most.", "Reactions weren't tested so.", "Energies are electronic ones, extrapolated to no smearing, with no zero-point, thermal or entropy terms and no spin–orbit coupling. They hold for this slab and coverage, and the slab's size wasn't varied for this case."], "doubts": ["Some of these results are doubtful; see the notes after them."], "reacting_bonds": {"site_and_mechanism": "with the molecule's Mo brought to a Ti atom bonded to five N, and its F to a Ti atom bonded to five N", "bonds_to_break": ["Mo105–F107"], "pairs_that_the_search_drew_together": ["Mo105–Ti82", "F107–Ti86"]}, "outcome": "One saddle was found on the path.", "values": [{"quantity": "barrier", "definition": "The energy of the saddle less that of the adsorbed complex. The path itself starts 0.46 eV above the latter, and no barrier between those two was calculated.", "eV": {"r²SCAN+rVV10": 0.71, "rev-vdW-DF2": 0.36, "RPBE": 0.83}, "agreement": "The slab's 2 methods with dispersion span 0.35 eV, or 49% of r²SCAN+rVV10's value.", "zero_point_term_to_add_eV": {"r²SCAN+rVV10": 0.01}}, {"quantity": "saddle's energy from the gas", "definition": "The energy of the saddle less that of the reactants apart. It's negative where the saddle lies below the gas's level.", "eV": {"r²SCAN+rVV10": -4.56, "rev-vdW-DF2": -3.61, "RPBE": -2.13}, "agreement": "The slab's 2 methods with dispersion agree on the sign, and span 0.95 eV, or 21% of r²SCAN+rVV10's value. RPBE, without dispersion, has the same sign as r²SCAN+rVV10.", "zero_point_term_to_add_eV": {"r²SCAN+rVV10": 0.01}}, {"quantity": "reverse barrier", "definition": "The energy of the saddle less that of the path's end.", "eV": {"r²SCAN+rVV10": 2.51, "rev-vdW-DF2": 2.14, "RPBE": 2.37}, "agreement": "The slab's 2 methods with dispersion span 0.37 eV, or 15% of r²SCAN+rVV10's value.", "zero_point_term_to_add_eV": {"r²SCAN+rVV10": 0.01}}, {"quantity": "adsorption energy", "definition": "The energy of the adsorbed complex less that of the reactants apart. It's negative where the gas binds, before it reacts. Only places near the reacting sites were searched.", "eV": {"r²SCAN+rVV10": -5.27, "rev-vdW-DF2": -3.97, "RPBE": -2.96}, "agreement": "The slab's 2 methods with dispersion agree on the sign, and span 1.30 eV, or 25% of r²SCAN+rVV10's value. RPBE, without dispersion, has the same sign as r²SCAN+rVV10.", "zero_point_term_to_add_eV": {"r²SCAN+rVV10": 0.0}}, {"quantity": "reaction energy", "definition": "The energy of the path's end less that of the reactants apart. It's negative where the step releases energy. The product is the minimum in which this path ends, and may not be the lowest.", "eV": {"r²SCAN+rVV10": -7.08, "rev-vdW-DF2": -5.75, "RPBE": -4.5}, "agreement": "The slab's 2 methods with dispersion agree on the sign, and span 1.33 eV, or 19% of r²SCAN+rVV10's value. RPBE, without dispersion, has the same sign as r²SCAN+rVV10.", "zero_point_term_to_add_eV": {"r²SCAN+rVV10": 0.0}}], "rate_constants": {"about": "log₁₀ of rates in s⁻¹ over one saddle at one site, by harmonic transition-state theory. Each takes its method's energies, and r²SCAN+rVV10's quantum vibrations of the atoms that the zero-point terms cover, with those under 50 cm⁻¹ raised to that. The spread is that of the methods with dispersion. It isn't the whole error, since tunnelling, other paths, anharmonic motion and the other atoms' entropy are left out. None is given where a barrier is too low for the theory, or from a molecule that the method binds by under 3kT. They haven't been checked against measurements, and aren't rates of growth or etching.", "tables": [{"of": "From the adsorbed complex over the saddle. The molecule can desorb instead, so this doesn't rank gases by how readily they react.", "rates": [{"celsius": 100, "log10_per_second": {"r²SCAN+rVV10": 2.3, "rev-vdW-DF2": 7.1, "RPBE": 0.7}, "spread_in_decades": 4.8}, {"celsius": 200, "log10_per_second": {"r²SCAN+rVV10": 4.4, "rev-vdW-DF2": 8.1, "RPBE": 3.1}, "spread_in_decades": 3.7}, {"celsius": 300, "log10_per_second": {"r²SCAN+rVV10": 5.7, "rev-vdW-DF2": 8.8, "RPBE": 4.6}, "spread_in_decades": 3.1}, {"celsius": 400, "log10_per_second": {"r²SCAN+rVV10": 6.6, "rev-vdW-DF2": 9.3, "RPBE": 5.7}, "spread_in_decades": 2.7}]}, {"of": "Backwards from the path's end over the saddle.", "rates": [{"celsius": 100, "log10_per_second": {"r²SCAN+rVV10": -21.8, "rev-vdW-DF2": -16.7, "RPBE": -19.9}, "spread_in_decades": 5.1}, {"celsius": 200, "log10_per_second": {"r²SCAN+rVV10": -14.6, "rev-vdW-DF2": -10.6, "RPBE": -13.1}, "spread_in_decades": 4.0}, {"celsius": 300, "log10_per_second": {"r²SCAN+rVV10": -10.0, "rev-vdW-DF2": -6.7, "RPBE": -8.7}, "spread_in_decades": 3.3}, {"celsius": 400, "log10_per_second": {"r²SCAN+rVV10": -6.7, "rev-vdW-DF2": -3.9, "RPBE": -5.6}, "spread_in_decades": 2.8}]}]}, "notes": ["A separate search over sites and conformers found no product of this equation alone that lies more than 0.05 eV below this path's.", "rev-vdW-DF2's values are less sure, since the program warned of the saddle, the path's end and the adsorbed complex (density in vacuum).", "RPBE's values are less sure, since the program warned of the saddle, the path's end and the adsorbed complex (density in vacuum)."], "states": {"about": "All of these are r²SCAN+rVV10's, unless a key names another method. An atom's number is its place in the cell, and a bonded neighbour is any atom within about 1.3 times the sum of the covalent radii, which at a saddle can be a mere contact. Energies count from the surface before the step, with any arriving gas far away. An imaginary wavenumber is from DFT's curvature along a direction that the optimiser's model gave, so its size is a lower limit. Atoms' moments are Hirshfeld's. Where a molecule has no bound empty level, its LUMO is a state of its box. A d band's centre is taken from 10 eV below the Fermi level to 5 eV above. The dipole is the whole cell's, and is positive where its positive end is on top.", "in_order": [{"state": "the surface before the step", "is": "a minimum", "bonded_neighbours_Å": {"Ti82": "N69 2.00, N104 2.12, N95 2.12, N103 2.12, N94 2.12", "Ti86": "N73 2.00, N93 2.12, N94 2.12, N95 2.12, N99 2.12"}, "bader_charges_e": {"Ti82": 1.84, "Ti86": 1.84}, "work_function_eV": 2.79, "d_band_centres_from_the_fermi_level_eV": {"Ti82": 0.6, "Ti86": 0.6}, "dipole_e_Å": -0.14}, {"state": "the arriving gas", "is": "a molecule of MoF₆", "lengths_Å": {"Mo105–F107": 1.83}, "bonded_neighbours_Å": {"Mo105": "F110 1.83, F111 1.83, F107 1.83, F109 1.83, F108 1.83, F106 1.83", "F107": "Mo105 1.83"}, "bader_charges_e": {"Mo105": 3.25, "F107": -0.54}, "homo_lumo_gap_eV": {"r²SCAN+rVV10": 4.87}}, {"state": "the adsorbed complex", "is": "a minimum off the path, the lowest that was found with the gas whole, which may lie at another site", "energy_eV": -5.27, "lengths_Å": {"Mo105–F107": 1.99, "F110–Ti91": 1.94, "F111–Ti87": 1.94}, "bonded_neighbours_Å": {"Ti87": "F111 1.94, N95 2.10, N74 2.11, N96 2.13, N99 2.13, N100 2.13", "Ti91": "F110 1.94, N104 2.10, N78 2.11, N103 2.13, N101 2.13, N100 2.13", "Mo105": "F109 1.87, F108 1.87, F107 1.99, F106 1.99, F111 2.13, F110 2.13", "F107": "Mo105 1.99, Ti88 2.15", "F110": "Ti91 1.94, Mo105 2.13", "F111": "Ti87 1.94, Mo105 2.13"}, "bader_charges_e": {"Ti87": 2.0, "Ti91": 2.0, "Mo105": 2.52, "F107": -0.71, "F110": -0.73, "F111": -0.73, "sum over the atoms from the gas": -1.61}, "moments_muB": {"cell": 2.03, "Ti87": 0.01, "Ti91": 0.01, "Mo105": 1.63, "F107": 0.05, "F110": 0.03, "F111": 0.03}, "work_function_eV": 4.71, "dipole_e_Å": -1.4, "other_bonds_since_the_reactants": "Ti87–F111, Ti88–F107, Ti90–F106 and Ti91–F110 formed"}, {"state": "the path's start", "is": "a minimum", "energy_eV": -4.82, "lengths_Å": {"Mo105–F107": 2.03, "Mo105–Ti82": 3.0, "F107–Ti86": 2.16}, "other_bonds_since_the_reactants": "Ti80–F110, Ti81–F111, Ti82–F109, Ti86–F108 and N94–Mo105 formed"}, {"state": "the saddle", "is": "a saddle", "energy_eV": -4.56, "lengths_Å": {"Mo105–F107": 2.56, "Mo105–Ti82": 2.92, "F107–Ti86": 1.97}, "imaginary_wavenumber_per_cm": 209, "bonded_neighbours_Å": {"Ti82": "F109 2.05, N95 2.11, N104 2.11, N94 2.13, N69 2.13, N103 2.16", "Ti86": "F107 1.97, F108 2.20, N99 2.15, N94 2.17, N95 2.20, N93 2.21, N73 2.46", "Mo105": "F106 1.89, F108 1.97, F109 2.02, F110 2.02, F111 2.07, N94 2.15", "F107": "Ti86 1.97"}, "bader_charges_e": {"Ti82": 1.93, "Ti86": 1.93, "Mo105": 2.2, "F107": -0.71, "sum over the atoms from the gas": -1.91}, "moments_muB": {"cell": 0.13, "Ti82": -0.07, "Ti86": -0.07, "Mo105": 0.34, "F107": 0.0}, "work_function_eV": 4.97, "dipole_e_Å": -1.57, "other_bonds_since_the_reactants": "Ti80–F110, Ti81–F111, Ti82–F109, Ti86–F108 and N94–Mo105 formed, and N73–Ti86 parted"}, {"state": "the path's end", "is": "a minimum", "energy_eV": -7.08, "lengths_Å": {"Mo105–F107": 4.78, "Mo105–Ti82": 3.03, "F107–Ti86": 3.58}, "bonded_neighbours_Å": {"Ti82": "F109 2.02, N104 2.06, N69 2.12, N95 2.13, N103 2.13, N94 2.18", "Ti86": "F108 2.01, N99 2.06, N73 2.11, N93 2.12, N95 2.14, N94 2.18", "Mo105": "F106 1.89, F108 2.05, F109 2.06, F111 2.06, F110 2.06, N94 2.11", "F107": "Ti85 1.78"}, "bader_charges_e": {"Ti82": 1.95, "Ti86": 1.96, "Mo105": 2.18, "F107": -0.65, "sum over the atoms from the gas": -2.01}, "moments_muB": {"cell": 1.52, "Ti82": -0.06, "Ti86": -0.06, "Mo105": 1.85, "F107": 0.0}, "work_function_eV": 5.1, "dipole_e_Å": -1.66, "other_bonds_since_the_reactants": "Ti80–F110, Ti81–F111, Ti82–F109, Ti85–F107, Ti86–F108 and N94–Mo105 formed"}]}, "structures": {"about": "Positions in Å of the reacting groups and the atoms that hold them, with the vacuum along +z. The slab is periodic in its plane, so two bonded atoms may be printed a cell apart. The minima and saddles are r²SCAN+rVV10's.", "the path's start": "N69 9.94 4.14 10.26; N73 12.43 2.48 10.29; Ti80 10.78 -0.03 12.38; Ti81 8.21 1.64 12.39; Ti82 9.94 4.17 12.38; Ti85 14.93 0.83 12.23; Ti86 12.45 2.49 12.68; N93 12.86 0.39 12.25; N94 10.37 2.07 12.34; N95 12.02 4.59 12.25; N99 14.53 2.91 12.38; N103 7.85 3.74 12.32; N104 9.52 6.22 12.36; Mo105 10.72 2.14 14.44; F106 10.78 2.15 16.34; F107 12.61 1.39 14.53; F108 12.18 3.56 14.53; F109 9.79 3.96 14.39; F110 10.56 0.10 14.39; F111 8.66 1.73 14.34", "the saddle": "N69 9.94 4.14 10.26; N73 12.43 2.49 10.28; Ti80 10.79 -0.04 12.36; Ti81 8.21 1.64 12.37; Ti82 9.96 4.16 12.39; Ti85 14.91 0.83 12.26; Ti86 12.47 2.48 12.74; N93 12.83 0.37 12.22; N94 10.38 2.08 12.34; N95 12.02 4.59 12.27; N99 14.53 2.93 12.34; N103 7.85 3.74 12.31; N104 9.52 6.23 12.36; Mo105 10.66 2.23 14.47; F106 10.83 2.08 16.35; F107 13.13 1.53 14.34; F108 12.10 3.56 14.63; F109 9.69 4.00 14.41; F110 10.76 0.21 14.39; F111 8.66 1.71 14.34", "the path's end": "N69 9.94 4.14 10.26; N73 12.43 2.48 10.26; Ti80 10.77 -0.07 12.38; Ti81 8.24 1.65 12.38; Ti82 9.93 4.21 12.37; Ti85 14.93 0.82 12.57; Ti86 12.49 2.49 12.37; N93 12.86 0.40 12.31; N94 10.36 2.07 12.36; N95 12.03 4.58 12.33; N99 14.51 2.91 12.34; N103 7.85 3.74 12.33; N104 9.52 6.23 12.36; Mo105 10.34 2.07 14.47; F106 10.34 2.07 16.35; F107 14.95 0.79 14.35; F108 12.35 2.49 14.38; F109 9.94 4.09 14.39; F110 10.75 0.05 14.39; F111 8.32 1.66 14.39"}, "notes_on_the_results": {"doubts": ["The path's start lies 0.46 eV above the adsorbed complex. No path up to it was converged, so a higher saddle may lie there. Or a much easier way may start from that complex.", "A lower electronic state turned up at the path's end, and was relaxed there. The path itself was followed in a higher one.", "The single point of the path's start has a force of 0.14 eV/Å, where the run that made its structure had 0.01. That run had no spin, and the single point has moments.", "The program warned of the electronic state or energy of the path's start (density in vacuum).", "The single point of the saddle has a force of 0.23 eV/Å, where the run that made its structure had 0.01. That run had no spin, and the single point has moments.", "The program warned of the electronic state or energy of the saddle (density in vacuum).", "The program warned of the electronic state or energy of the path's end (density in vacuum).", "The program warned of the electronic state or energy of the adsorbed complex (density in vacuum)."]}, "run_times": ["search for the step's paths with the learned potential PET-MAD and D3(BJ) (111 atoms): 4,031 s on 16 vCPUs (AMD EPYC).", "first guesses at the step's saddles with the learned potential PET-MAD and D3(BJ) (111 atoms): 275 s on 16 vCPUs (Intel Xeon).", "searches for saddles and their ends with a learned potential, and not DFT, 3 runs (111 atoms): 25 to 175 s each on one shared H100.", "turning groups about their bonds, with no energies: 3 s on 4 vCPUs (AMD EPYC).", "relaxations with a learned potential, and not DFT, 2 runs (111 atoms): 41 to 59 s each on one shared H100.", "checks of the proposed structures with the learned potential PET-MAD and D3(BJ), 2 runs (111 atoms): 14 to 194 s each on 8 vCPUs (AMD EPYC, Intel Xeon).", "r²SCAN+rVV10 relaxation in our DFT code, with the learned potential PET-MAD choosing the steps, 9 runs (104 to 111 atoms): 185 to 1,632 s each on 16 vCPUs (AMD EPYC).", "r²SCAN+rVV10 single point in our DFT code, with a search for lower electronic states, 12 runs (104 to 111 atoms): 1,030 to 1,732 s each on 16 vCPUs (AMD EPYC).", "r²SCAN+rVV10 relaxation of a molecule in our DFT code, with the learned potential PET-MAD choosing the steps (7 atoms): 20 s on 8 vCPUs (AMD EPYC).", "r²SCAN+rVV10 single point of a molecule in our DFT code, with a search for lower electronic states (7 atoms): 27 s on 8 vCPUs (AMD EPYC).", "r²SCAN+rVV10 search for saddles and their ends in our DFT code, with the learned potential PET-MAD choosing the steps (111 atoms): 9,393 s on 16 vCPUs (AMD EPYC).", "r²SCAN+rVV10 relaxation in our DFT code, with the learned potential PET-MAD choosing the steps, 6 runs (111 atoms): 724 to 1,118 s each on 32 vCPUs (AMD EPYC, Intel Xeon).", "r²SCAN+rVV10 single point in our DFT code, with a search for lower electronic states, 6 runs (111 atoms): 477 to 1,292 s each on 32 vCPUs (AMD EPYC, Intel Xeon).", "search for the lowest product with the learned potential PET-MAD and D3(BJ) (111 atoms): 1,284 s on 16 vCPUs (AMD EPYC).", "rev-vdW-DF2 single point of a molecule in our DFT code, with a search for lower electronic states (7 atoms): 30 s on 8 vCPUs (AMD EPYC).", "RPBE single point of a molecule in our DFT code, with a search for lower electronic states (7 atoms): 18 s on 8 vCPUs (AMD EPYC).", "rev-vdW-DF2 single point in our DFT code, with a search for lower electronic states (104 atoms): 713 s on 16 vCPUs (AMD EPYC).", "RPBE single point in our DFT code, with a search for lower electronic states (104 atoms): 550 s on 16 vCPUs (AMD EPYC).", "rev-vdW-DF2 single points on 3 structures in our DFT code, with a search for lower electronic states (111 atoms): 872 s on 32 vCPUs (Intel Xeon).", "RPBE single points on 3 structures in our DFT code, with a search for lower electronic states (111 atoms): 980 s on 32 vCPUs (AMD EPYC).", "r²SCAN+rVV10 force constants by finite differences in our DFT code, 2 runs (111 atoms): 3,617 to 6,946 s each on 32 vCPUs (AMD EPYC).", "r²SCAN+rVV10 force constants by finite differences in our DFT code (7 atoms): 226 s on 8 vCPUs (AMD EPYC).", "r²SCAN+rVV10 force constants by finite differences in our DFT code, 2 runs (104 to 111 atoms): 2,453 to 6,472 s each on 16 vCPUs (AMD EPYC)."]}